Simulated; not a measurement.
{"property": "core-level binding energies and their shifts (XPS)", "surface": "bare TiN(100)", "species": "What this step leaves on the surface.", "step": "Further dissociation, on bare TiN(100): first MoO₂Cl₂ dissociates at its bond to Cl; and in this step the fragment gives Cl to the face", "equation": "MoO₂Cl* → MoO₂* + Cl*", "notation": "A star marks what is bound to the surface.", "molecules": ["MoO₂Cl₂, dichlorodioxomolybdenum"], "structure_from": "r²SCAN+rVV10 in our DFT code relaxed it, after a search with a learned potential. In that functional the step's energy is +0.37 eV, where a negative one is downhill. That doesn't show that the step occurs, and the product may have lower forms.", "series": ["Core levels after a step on several surfaces: first MoO₂Cl₂ dissociates at its bond to Cl; and in this step the fragment gives Cl to the face, changing the surface", "Core levels after a step on bare TiN(100): MoO₂Cl₂ loses one Cl after another, the first as it arrives from the gas, changing the number of ligands already lost"], "slab": "The slab was cut from the bulk crystal, with 4 atomic layers. The lowest 2 are held at the bulk's places. Here its cell has 52 Ti, 52 N, Mo, 2 O and 2 Cl in all, on 1.16 nm², which makes 0.86 of the added species per nm².", "definition": "A binding energy is the energy that takes one electron out of that atom's core shell, with the other electrons relaxed and the nuclei held, as in the main line of an X-ray photoelectron spectrum (XPS). It counts from the Fermi level. For a shift from a gas, the clean face's work function is added. A shift is this line less the other, so that a positive one is a higher binding energy. Its initial-state part is the change in the depth of the shell's Kohn–Sham level without a hole, and its final-state part is the rest, which is negative where the hole is better screened. Satellites, multiplets and vibrations are left out.", "method": "Plane-wave PAW DFT in VASP 6.6.1, in r²SCAN, RPBE and PBEsol, all on that one structure, with a cutoff of 450 eV, real-space projectors, Gaussian smearing of 0.15 eV, a Γ-centred 3×3 mesh, and the Coulomb kernel cut off across the vacuum. The PAW files are Ti_sv, N_GW, Mo_sv, O and Cl_GW. Each energy is the difference of two self-consistent total energies, with and without the hole (ΔSCF). The hole is spherical and has no spin, and the rest of the core is frozen. The runs have no spin. The electron goes to the Fermi level. Our own classical correction, for a charge and its mirror image with the calculated dipole, takes out the repulsion of the hole's periodic images. Charges are Bader's, from critic2, and count the hole's own. They're only a rough guide to a shift, since a hole makes its atom's basin swell, and the border between two atoms of one element moves easily. So a species' gain of Bader electrons overstates what the hole draws from the slab, most of all where its atom is bonded to the surface. A bond here is a distance within about 0.4 Å of the sum of two covalent radii.", "scale": "The calculation gives only differences, so each functional is made to match one measured line of each element, which no shift depends on: Mo 3d5/2 at 227.9 eV from the Fermi level in molybdenum (as given by the X-Ray Data Booklet); Cl 2p3/2 at 207.39 eV in HCl gas (as given by Beach, 1985); O 1s at 539.9 eV in H2O gas (as given by Ozaki et al., 2016); Ti 2p3/2 at 453.8 eV from the Fermi level in titanium (as given by the X-Ray Data Booklet); N 1s at 405.52 eV in NH3 gas (as given by Jana and Herbert, 2023).", "known_errors": "Our lab check was on faces of metals, clean and with atoms or small molecules. r²SCAN missed 19 measured shifts of the substrate's own top atoms by 0.07 eV on average, or 20% of their mean size (RPBE by 0.06 eV and PBEsol by 0.06 eV), and by 0.1 at most, and had the right sign in 15 of the 15 of 0.2 eV or more. It missed 34 binding energies by 0.20 eV on average, or 0.05% (RPBE by 0.26 eV and PBEsol by 0.27 eV), and by 0.7 at most. In a change of those from one species or surface to another it missed by 0.29 eV, or 23% of the changes' mean size. That met our own marks. It had no case like this one, with such a species on this sort of substrate, so these values' errors may be larger. A transition metal's own line in a compound is less sure: r²SCAN missed 6 measured shifts of Ti, Cr, Fe and Co between gases by 0.45 eV on average, or 18% (HSE06 by 0.30 eV). The scale of Mo and Ti is set in a metallic crystal, and carries over to other materials less well. On such scales r²SCAN's binding energies of gases were off from measurements by -0.1 to +0.1 eV for Sn, -1.2 to -0.3 eV for Ti, -1.1 to -0.3 eV for Cr, +0.3 to +0.4 eV for Fe and +0.2 to +0.9 eV for Co (at most 0.3%), and no other element was tested. A distance between such a line and another element's has that error too, and shifts between like compounds should be surer. On the molecules by which we chose the PAW files, r²SCAN's shifts differed on average from those of all-electron PySCF, whose whole core relaxes, by 0.17 eV for Mo (3%; 4 molecules; 0.04 eV in the final-state part alone), 0.09 eV for Cl (3%; 7 molecules; 0.03 eV in the final-state part alone), 0.03 eV for O (2%; 8 molecules; 0.05 eV in the final-state part alone), 0.09 eV for Ti (3%; 3 molecules; 0.10 eV in the final-state part alone) and 0.04 eV for N (1%; 8 molecules; 0.02 eV in the final-state part alone). In tests on Al, Cu or Ru, a line moved by 0.02 eV on average and 0.07 at most with the holes twice as far apart, at the same coverage (6 holes, in PBEsol); by 0.01 eV on average and 0.02 at most with a finer k-mesh (6 holes, in PBEsol); by 0.04 eV on average and 0.14 at most with a cutoff of 600 eV and exact projectors (6 holes, in r²SCAN). At the top of a tall species the holes' distance moved one by 0.11 eV. No thicker slab of a metal was tested. No shift of a surface species from a free molecule was checked against measurements, and such a one also has the error of the face's vacuum level. The lines are for this coverage, and include the field of the species in the other cells. In three PBEsol tests outside metals, a quarter of the coverage moved a line by 0.14 to 0.37 eV, or 14 to 27% of the species' change to the vacuum level. A line also depends on its structure: bonds 0.02 Å shorter moved one molecule's Hf 4f by 0.22 eV.", "doubts_on_the_structure": ["Each line's atom is described by its bonds in the structure that was used."], "substrate": {"about": "Its own lines are of a hole in a supercell of 128 atoms of the bulk crystal, at the slab's calculated lattice. The scales' crystals have lattices of their own, so even a pure metal's line can differ a little from the one that sets its scale.", "binding_energy_eV": {"Ti 2p3/2": {"r²SCAN": 454.73, "RPBE": 454.75, "PBEsol": 454.76}, "N 1s": {"r²SCAN": 397.22, "RPBE": 397.22, "PBEsol": 397.43}}, "clean_face's_work_function_eV": {"r²SCAN": 2.71, "RPBE": 2.63, "PBEsol": 2.91}, "work_function_with_the_species_in_r²SCAN_eV": 4.7}, "lines": [{"line": "Mo 3d5/2", "atom": "Mo1", "which_is": "Mo in MoO2, bonded to 2 O, and to N of the surface", "atoms_like_it_with_itself": 1, "bond_lengths_ang": {"O": [1.84, 1.85], "surface N": [1.9]}, "height_over_the_clean_face's_outermost_heavy_atom_ang": 1.8, "binding_energy_eV": {"r²SCAN": 228.66, "RPBE": 228.53, "PBEsol": 228.52}, "shifts": [{"from": "free MoO2Cl2's Mo bonded to 2 O and 2 Cl", "eV": {"r²SCAN": -8.25, "RPBE": -7.99, "PBEsol": -7.72}, "initial-state_part_in_r²SCAN_eV": -4.34, "final-state_part_in_r²SCAN_eV": -3.91}], "in_r²SCAN": {"bader_charge_without_and_with_the_hole_e": [1.36, 1.04], "species'_gain_of_bader_electrons_with_the_hole": 1.15, "correction_for_the_hole's_images_already_included_eV": 0.0}}, {"line": "Cl 2p3/2", "atom": "Cl2", "which_is": "Cl, bonded to Ti of the surface", "atoms_like_it_with_itself": 2, "bond_lengths_ang": {"surface Ti": [2.3]}, "height_over_the_clean_face's_outermost_heavy_atom_ang": 2.4, "binding_energy_eV": {"r²SCAN": 197.94, "RPBE": 197.94, "PBEsol": 197.91}, "shifts": [{"from": "free MoO2Cl2's Cl bonded to Mo", "eV": {"r²SCAN": -5.9, "RPBE": -5.86, "PBEsol": -5.76}, "initial-state_part_in_r²SCAN_eV": -3.69, "final-state_part_in_r²SCAN_eV": -2.21}], "in_r²SCAN": {"bader_charge_without_and_with_the_hole_e": [-0.65, 0.0], "species'_gain_of_bader_electrons_with_the_hole": 0.47, "range_of_the_like_atoms'_initial-state_shifts_from_this_one_eV": [0.0, 0.05], "correction_for_the_hole's_images_already_included_eV": -0.05}}, {"line": "O 1s", "atom": "O3", "which_is": "O in MoO2, bonded to Mo, and to Ti of the surface", "atoms_like_it_with_itself": 2, "bond_lengths_ang": {"Mo": [1.85], "surface Ti": [1.97]}, "height_over_the_clean_face's_outermost_heavy_atom_ang": 2.0, "binding_energy_eV": {"r²SCAN": 529.72, "RPBE": 529.7, "PBEsol": 529.87}, "shifts": [{"from": "free MoO2Cl2's O bonded to Mo", "eV": {"r²SCAN": -5.97, "RPBE": -5.92, "PBEsol": -5.69}, "initial-state_part_in_r²SCAN_eV": -3.11, "final-state_part_in_r²SCAN_eV": -2.86}], "in_r²SCAN": {"bader_charge_without_and_with_the_hole_e": [-1.08, -0.74], "species'_gain_of_bader_electrons_with_the_hole": 0.82, "correction_for_the_hole's_images_already_included_eV": 0.0}}, {"line": "Ti 2p3/2", "atom": "Ti4", "which_is": "surface Ti bonded to 5 N, and to O of the species", "atoms_like_it_with_itself": 2, "bond_lengths_ang": {"N": [2.01, 2.14, 2.14, 2.19, 2.26], "species O": [1.99]}, "height_over_the_clean_face's_outermost_heavy_atom_ang": 0.1, "binding_energy_eV": {"r²SCAN": 455.2, "RPBE": 455.15, "PBEsol": 455.14}, "shifts": [{"from": "the substrate's own line", "eV": {"r²SCAN": 0.47, "RPBE": 0.4, "PBEsol": 0.38}, "initial-state_part_in_r²SCAN_eV": 0.53, "final-state_part_in_r²SCAN_eV": -0.06}], "in_r²SCAN": {"bader_charge_without_and_with_the_hole_e": [1.94, 1.56], "correction_for_the_hole's_images_already_included_eV": 0.0}}, {"line": "N 1s", "atom": "N5", "which_is": "surface N bonded to 5 Ti, and to Mo of the species", "atoms_like_it_with_itself": 1, "bond_lengths_ang": {"Ti": [1.98, 2.16, 2.17, 2.26, 2.26], "species Mo": [1.9]}, "height_over_the_clean_face's_outermost_heavy_atom_ang": -0.1, "binding_energy_eV": {"r²SCAN": 397.69, "RPBE": 397.7, "PBEsol": 397.92}, "shifts": [{"from": "the substrate's own line", "eV": {"r²SCAN": 0.47, "RPBE": 0.48, "PBEsol": 0.48}, "initial-state_part_in_r²SCAN_eV": 0.45, "final-state_part_in_r²SCAN_eV": 0.02}], "in_r²SCAN": {"bader_charge_without_and_with_the_hole_e": [-1.63, -1.4], "correction_for_the_hole's_images_already_included_eV": 0.0}}, {"line": "Ti 2p3/2", "atom": "Ti6", "which_is": "surface Ti bonded to 5 N, and to Cl of the species", "atoms_like_it_with_itself": 2, "bond_lengths_ang": {"N": [2.12, 2.12, 2.12, 2.13, 2.23], "species Cl": [2.3]}, "height_over_the_clean_face's_outermost_heavy_atom_ang": 0.1, "binding_energy_eV": {"r²SCAN": 455.36, "RPBE": 455.29, "PBEsol": 455.28}, "shifts": [{"from": "the substrate's own line", "eV": {"r²SCAN": 0.63, "RPBE": 0.54, "PBEsol": 0.52}, "initial-state_part_in_r²SCAN_eV": 0.69, "final-state_part_in_r²SCAN_eV": -0.06}], "in_r²SCAN": {"bader_charge_without_and_with_the_hole_e": [1.94, 1.57], "correction_for_the_hole's_images_already_included_eV": 0.0}}], "agreement_of_the_functionals": {"shifts_whose_sign_they_agree_on": 6, "shifts_whose_sign_they_disagree_on": 0, "their_mean_span": "0.19 eV, or 5% of the shifts' mean size"}, "clean_face's_top_atoms'_binding_energies_in_r²SCAN_eV": ["N bonded to 5 Ti, 0.0 Å deep: 396.83", "Ti bonded to 5 N, 0.2 Å deep: 454.80", "N bonded to 6 Ti, 2.2 Å deep: 397.44", "Ti bonded to 6 N, 2.2 Å deep: 454.55"], "structure": {"about": "In Å, with z along the outward normal. The atoms with lines are numbered, and the rest of the species and the slab's nearest atoms follow.", "cell_ang": [[10.77, 0.0, 0.0], [0.0, 10.77, 0.0], [0.0, 0.0, 19.0]], "atoms": ["Mo1 0.00 0.00 0.00", "Cl2 5.39 5.39 0.63", "O3 1.80 0.35 0.24", "Ti4 -2.21 -0.44 -1.69", "N5 0.00 0.00 -1.90", "Ti6 5.39 5.39 -1.67", "O -1.79 -0.35 0.25", "Cl 1.24 4.56 0.63", "Ti 2.20 0.44 -1.68", "Ti 0.00 0.00 -3.88", "N -4.17 -0.84 -1.78", "N 4.96 7.46 -1.83", "N 7.46 5.80 -1.83", "N 3.31 4.97 -1.86", "N 5.80 3.31 -1.83", "N -1.68 -2.51 -1.83", "N -2.51 1.68 -1.83", "Ti 0.42 -2.12 -1.85", "Ti -0.43 2.13 -1.85", "N -2.08 -0.42 -3.88", "N 5.38 5.38 -3.90", "Ti 1.24 4.57 -1.66", "N 2.08 0.42 -3.88", "N 0.41 -2.08 -3.91", "N -0.42 2.08 -3.91", "Ti -4.57 1.25 -1.94", "Ti -3.73 -2.93 -1.93", "Ti 7.84 3.74 -1.94", "Ti 2.91 7.02 -1.93", "Ti 3.73 2.93 -1.92", "Ti -4.13 -0.83 -3.95", "N 2.51 9.10 -1.83"]}, "run_times": ["the ground state of a slab in VASP, in PBEsol and then RPBE and then r²SCAN (109 atoms): 2,952 s on 16 vCPUs (AMD EPYC).", "a core hole of a slab in VASP, in PBEsol and then RPBE and then r²SCAN, 6 runs (109 atoms): 1,815 to 4,624 s each on 16 vCPUs (AMD EPYC)."]}